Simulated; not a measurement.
{"formula": "Nb2CoGa3", "space_group": "P6_3/mmc", "property": "electric field gradients and quadrupole couplings", "method": {"name": "r²SCAN", "program": "dft", "known_error": "In our tests on 74 crystals, none a known magnet or with a U, 83 quadrupole couplings lay typically 10% from the measured ones, but small ones can be far off, and in four salts with nearly degenerate d orbitals Fe's Mössbauer splittings were mostly 1.6 to 3 times too large."}, "notes": ["The gradients are for atoms at rest. Vzz is the tensor's principal value of largest size. A coupling is the size of eQVzz/h, for the isotope's tabulated quadrupole moment Q (Stone, IAEA, INDC(NDS)-0833, 2021).", "The remaining notes are on the crystal's structure and ground state.", "r²SCAN can give a metal moments that are too large, or that the real one lacks, and can choose the wrong order."], "caution": "Some of these results are doubtful; see the notes after them.", "values": {"sites": {"Nb": {"Vzz_1e21_V_per_m2": -1.49, "asymmetry": 0.0, "isotope": "93Nb", "quadrupole_coupling_size_MHz": 11.5, "highest_NQR_line_MHz": 1.92}, "Co": {"Vzz_1e21_V_per_m2": -1.89, "asymmetry": 0.0, "isotope": "59Co", "quadrupole_coupling_size_MHz": 19.2, "highest_NQR_line_MHz": 4.12}, "Ga": {"Vzz_1e21_V_per_m2": -5.95, "asymmetry": 0.48, "Vzz_axis": "along c", "isotope": "69Ga", "quadrupole_coupling_size_MHz": 24.6, "highest_NQR_line_MHz": 12.8}}}, "structure": {"cell": {"a": 5.056, "c": 7.892}, "sites": [["Nb", "4f", "1/3", "2/3", 0.0673], ["Co", "2a", 0, 0, 0], ["Ga", "6h", 0.8316, 0.6632, 0.25]], "relaxed_in": "r²SCAN", "starting_structure": "a calculated one from the Alexandria database"}, "ground_state": {"method": "r²SCAN", "program": "dft", "energy_above_hull_meV_per_atom": 0, "magnetic_order": "antiferromagnetic"}, "notes_on_the_results": {"notes": ["By Löwdin's projections, Ga's p orbital along the axis of Vzz holds 0.95 electrons, and the two across it 0.75 each on average. These counts move charge from anions to cations, so they compare only between sites with like neighbours, and to about 0.03 electron. In our tests an imbalance of under 0.2 electron followed the gradient poorly.", "At Nb and Co, a coarser mesh of k-points may change the gradient by up to a quarter, or by 0.04 × 10²¹ V/m² where it is small.", "The gradients are those of the magnetic state, whose order, uneven filling of the orbitals or slight distortion can give a site a gradient or an asymmetry that the structure's symmetry forbids. Where it makes a site's atoms differ, the largest is given. Vzz runs from −1.49 to −1.00 at Nb. An NQR line leaves out the hyperfine field of that order, which would split it."]}, "run_times": {"this_property": ["r²SCAN single point with electric field gradients, 2 runs (24 atoms, spin-polarised): 57 s (400 k-points) and 71 s (676 k-points) on 16 vCPUs (AMD EPYC).", "r²SCAN single point (24 atoms, 400 k-points, spin-polarised): 56 s on 16 vCPUs (AMD EPYC).", "Together these used 49 vCPU-minutes."]}}